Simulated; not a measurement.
{"series": "A molecule breaks one of a surface atom's bonds (the etchant: HCl; the proton's relay: none; the surface: Si(100)-(2×1), with one Cl on each dimer atom; the site: 1; the bond: to *SiCl (a dimer bond); the atom's end groups: Cl; the atom's bonds to the solid: 3)", "what_changes": "the reacting element", "about": "These values are gathered from the members' own records, and the series may have further members that aren't given here. A pair of members is compared in the methods that have both. The methods disagree on it if two put it in opposite orders, each by more than any stated margin, and it's otherwise too close to tell if one is within that margin. Signs are counted likewise. A percentage is null where the mean size is within the margin. Agreement between methods doesn't show that they're right.", "quantities": [{"quantity": "the barrier from the lowest earlier minimum on the surface to the saddle, in eV", "methods_and_checks": [{"for": ["Ge"], "about": "Plane-wave PAW DFT on slabs in the DFT code, with no zero-point terms. A learned potential proposed the structures, r²SCAN+rVV10 converged them, and any other method is a single point on those. Where 17 saddles from the same search were set against experiments, mostly for small molecules on silicon and metals, r²SCAN+rVV10's energy from the gas was off by 0.38 eV on average (70% of their mean size), and too low in 16. Against seven measured activation energies of eliminations from silanes, halodisilanes and germanes in the gas, r²SCAN+rVV10 with zero-point terms was off by 0.18 eV on average (8%), and missed our mark on the changes between like reactions (0.28 eV off, or about 100% of their mean size). On those molecules ωB97M-V (7%) and CCSD(T) (5%) met our marks. The highest step of one atom's removal didn't predict the measured activation energies of eight whole etches of Si and SiO₂, and missed our mark. Three of those, all by halogens or their atoms, had a stage for which no path to a stable product was found, and the other five were off by 0.8 eV on average (about 80%). RPBE has no dispersion term, so can put a state that dispersion binds, as it does a large adsorbed molecule, far too high. The methods' agreement is therefore also counted without it."}, {"for": ["Si"], "about": "Plane-wave PAW DFT on slabs in the DFT code, with no zero-point terms. A learned potential proposed the structures, r²SCAN+rVV10 converged them, and any other method is a single point on those. Where 17 saddles from the same search were set against experiments, mostly for small molecules on silicon and metals, r²SCAN+rVV10's energy from the gas was off by 0.38 eV on average (70% of their mean size), and too low in 16. Against seven measured activation energies of eliminations from silanes, halodisilanes and germanes in the gas, r²SCAN+rVV10 with zero-point terms was off by 0.18 eV on average (8%), and missed our mark on the changes between like reactions (0.28 eV off, or about 100% of their mean size). On those molecules ωB97M-V (7%) and CCSD(T) (5%) met our marks. The highest step of one atom's removal didn't predict the measured activation energies of eight whole etches of Si and SiO₂, and missed our mark. Three of those, all by halogens or their atoms, had a stage for which no path to a stable product was found, and the other five were off by 0.8 eV on average (about 80%). RPBE has no dispersion term, so can put a state that dispersion binds, as it does a large adsorbed molecule, far too high. The methods' agreement is therefore also counted without it. A value “on a cluster” is a hybrid's on the slab, corrected to the named method on a cluster that is cut from it, and so isn't independent of that hybrid's."}], "members": [{"member": "Ge", "note": "Its highest saddle adds the acid across the bond the other way round, and the H and the halogen then change places. ", "r²SCAN+rVV10": 1.73, "HSE06-D3(BJ)": 1.88, "rev-vdW-DF2": 1.63, "RPBE": 2.31, "ωB97M-V": 1.97}, {"member": "Si", "note": "Its own record lists a doubt.", "r²SCAN+rVV10": 1.67, "CCSD(T) on a cluster": 1.94, "HSE06-D3(BJ)": 1.83, "rev-vdW-DF2": 1.58, "RPBE": 2.27, "ωB97M-V": 1.89}], "agreement": {"margin": 0.03, "all methods but RPBE and CCSD(T) on a cluster": {"on_each_member's_sign": {"agree": 2, "disagree": 0}, "on_each_pair's_order": {"agree": 1, "disagree": 0}}, "all methods": {"on_each_member's_sign": {"agree": 2, "disagree": 0}, "on_each_pair's_order": {"agree": 1, "disagree": 0}}, "HSE06-D3(BJ) against r²SCAN+rVV10": {"on_each_member's_sign": {"agree": 2, "disagree": 0}, "on_each_pair's_order": {"agree": 1, "disagree": 0}, "mean_difference": 0.155, "mean_absolute_difference_as_percent_of_the_mean_size": 9.1, "mean_absolute_difference_in_changes_between_members_as_percent_of_their_mean_size": 16.7}, "rev-vdW-DF2 against r²SCAN+rVV10": {"on_each_member's_sign": {"agree": 2, "disagree": 0}, "on_each_pair's_order": {"agree": 1, "disagree": 0}, "mean_difference": -0.095, "mean_absolute_difference_as_percent_of_the_mean_size": 5.6, "mean_absolute_difference_in_changes_between_members_as_percent_of_their_mean_size": 16.7}, "ωB97M-V against r²SCAN+rVV10": {"on_each_member's_sign": {"agree": 2, "disagree": 0}, "on_each_pair's_order": {"agree": 1, "disagree": 0}, "mean_difference": 0.23, "mean_absolute_difference_as_percent_of_the_mean_size": 13.5, "mean_absolute_difference_in_changes_between_members_as_percent_of_their_mean_size": 33.3}, "RPBE against r²SCAN+rVV10": {"on_each_member's_sign": {"agree": 2, "disagree": 0}, "on_each_pair's_order": {"agree": 1, "disagree": 0}, "mean_difference": 0.59, "mean_absolute_difference_as_percent_of_the_mean_size": 34.7, "mean_absolute_difference_in_changes_between_members_as_percent_of_their_mean_size": 33.3}}}, {"quantity": "the largest rise on the whole way from the reactants to the products, any desorption included, in eV", "methods_and_checks": [{"for": ["Ge"], "about": "Plane-wave PAW DFT on slabs in the DFT code, with no zero-point terms. A learned potential proposed the structures, r²SCAN+rVV10 converged them, and any other method is a single point on those. Where 17 saddles from the same search were set against experiments, mostly for small molecules on silicon and metals, r²SCAN+rVV10's energy from the gas was off by 0.38 eV on average (70% of their mean size), and too low in 16. Against seven measured activation energies of eliminations from silanes, halodisilanes and germanes in the gas, r²SCAN+rVV10 with zero-point terms was off by 0.18 eV on average (8%), and missed our mark on the changes between like reactions (0.28 eV off, or about 100% of their mean size). On those molecules ωB97M-V (7%) and CCSD(T) (5%) met our marks. The highest step of one atom's removal didn't predict the measured activation energies of eight whole etches of Si and SiO₂, and missed our mark. Three of those, all by halogens or their atoms, had a stage for which no path to a stable product was found, and the other five were off by 0.8 eV on average (about 80%). RPBE has no dispersion term, so can put a state that dispersion binds, as it does a large adsorbed molecule, far too high. The methods' agreement is therefore also counted without it."}, {"for": ["Si"], "about": "Plane-wave PAW DFT on slabs in the DFT code, with no zero-point terms. A learned potential proposed the structures, r²SCAN+rVV10 converged them, and any other method is a single point on those. Where 17 saddles from the same search were set against experiments, mostly for small molecules on silicon and metals, r²SCAN+rVV10's energy from the gas was off by 0.38 eV on average (70% of their mean size), and too low in 16. Against seven measured activation energies of eliminations from silanes, halodisilanes and germanes in the gas, r²SCAN+rVV10 with zero-point terms was off by 0.18 eV on average (8%), and missed our mark on the changes between like reactions (0.28 eV off, or about 100% of their mean size). On those molecules ωB97M-V (7%) and CCSD(T) (5%) met our marks. The highest step of one atom's removal didn't predict the measured activation energies of eight whole etches of Si and SiO₂, and missed our mark. Three of those, all by halogens or their atoms, had a stage for which no path to a stable product was found, and the other five were off by 0.8 eV on average (about 80%). RPBE has no dispersion term, so can put a state that dispersion binds, as it does a large adsorbed molecule, far too high. The methods' agreement is therefore also counted without it. A value “on a cluster” is a hybrid's on the slab, corrected to the named method on a cluster that is cut from it, and so isn't independent of that hybrid's."}], "members": [{"member": "Ge", "note": "Its highest saddle adds the acid across the bond the other way round, and the H and the halogen then change places. ", "r²SCAN+rVV10": 1.73, "HSE06-D3(BJ)": 1.88, "rev-vdW-DF2": 1.63, "RPBE": 2.31, "ωB97M-V": 1.97}, {"member": "Si", "note": "Its own record lists a doubt.", "r²SCAN+rVV10": 1.67, "CCSD(T) on a cluster": 1.94, "HSE06-D3(BJ)": 1.83, "rev-vdW-DF2": 1.58, "RPBE": 2.32, "ωB97M-V": 1.89}], "agreement": {"margin": 0.03, "all methods but RPBE and CCSD(T) on a cluster": {"on_each_member's_sign": {"agree": 2, "disagree": 0}, "on_each_pair's_order": {"agree": 1, "disagree": 0}}, "all methods": {"on_each_member's_sign": {"agree": 2, "disagree": 0}, "on_each_pair's_order": {"agree": 0, "disagree": 0, "too_close_to_tell": 1}}, "HSE06-D3(BJ) against r²SCAN+rVV10": {"on_each_member's_sign": {"agree": 2, "disagree": 0}, "on_each_pair's_order": {"agree": 1, "disagree": 0}, "mean_difference": 0.155, "mean_absolute_difference_as_percent_of_the_mean_size": 9.1, "mean_absolute_difference_in_changes_between_members_as_percent_of_their_mean_size": 16.7}, "rev-vdW-DF2 against r²SCAN+rVV10": {"on_each_member's_sign": {"agree": 2, "disagree": 0}, "on_each_pair's_order": {"agree": 1, "disagree": 0}, "mean_difference": -0.095, "mean_absolute_difference_as_percent_of_the_mean_size": 5.6, "mean_absolute_difference_in_changes_between_members_as_percent_of_their_mean_size": 16.7}, "ωB97M-V against r²SCAN+rVV10": {"on_each_member's_sign": {"agree": 2, "disagree": 0}, "on_each_pair's_order": {"agree": 1, "disagree": 0}, "mean_difference": 0.23, "mean_absolute_difference_as_percent_of_the_mean_size": 13.5, "mean_absolute_difference_in_changes_between_members_as_percent_of_their_mean_size": 33.3}, "RPBE against r²SCAN+rVV10": {"on_each_member's_sign": {"agree": 2, "disagree": 0}, "on_each_pair's_order": {"agree": 0, "disagree": 0, "too_close_to_tell": 1}, "mean_difference": 0.615, "mean_absolute_difference_as_percent_of_the_mean_size": 36.2, "mean_absolute_difference_in_changes_between_members_as_percent_of_their_mean_size": 116.7}}}, {"quantity": "the saddle's energy from the gas, in eV", "methods_and_checks": [{"for": ["Ge"], "about": "Plane-wave PAW DFT on slabs in the DFT code, with no zero-point terms. A learned potential proposed the structures, r²SCAN+rVV10 converged them, and any other method is a single point on those. Where 17 saddles from the same search were set against experiments, mostly for small molecules on silicon and metals, r²SCAN+rVV10's energy from the gas was off by 0.38 eV on average (70% of their mean size), and too low in 16. Against seven measured activation energies of eliminations from silanes, halodisilanes and germanes in the gas, r²SCAN+rVV10 with zero-point terms was off by 0.18 eV on average (8%), and missed our mark on the changes between like reactions (0.28 eV off, or about 100% of their mean size). On those molecules ωB97M-V (7%) and CCSD(T) (5%) met our marks. The highest step of one atom's removal didn't predict the measured activation energies of eight whole etches of Si and SiO₂, and missed our mark. Three of those, all by halogens or their atoms, had a stage for which no path to a stable product was found, and the other five were off by 0.8 eV on average (about 80%). RPBE has no dispersion term, so can put a state that dispersion binds, as it does a large adsorbed molecule, far too high. The methods' agreement is therefore also counted without it."}, {"for": ["Si"], "about": "Plane-wave PAW DFT on slabs in the DFT code, with no zero-point terms. A learned potential proposed the structures, r²SCAN+rVV10 converged them, and any other method is a single point on those. Where 17 saddles from the same search were set against experiments, mostly for small molecules on silicon and metals, r²SCAN+rVV10's energy from the gas was off by 0.38 eV on average (70% of their mean size), and too low in 16. Against seven measured activation energies of eliminations from silanes, halodisilanes and germanes in the gas, r²SCAN+rVV10 with zero-point terms was off by 0.18 eV on average (8%), and missed our mark on the changes between like reactions (0.28 eV off, or about 100% of their mean size). On those molecules ωB97M-V (7%) and CCSD(T) (5%) met our marks. The highest step of one atom's removal didn't predict the measured activation energies of eight whole etches of Si and SiO₂, and missed our mark. Three of those, all by halogens or their atoms, had a stage for which no path to a stable product was found, and the other five were off by 0.8 eV on average (about 80%). RPBE has no dispersion term, so can put a state that dispersion binds, as it does a large adsorbed molecule, far too high. The methods' agreement is therefore also counted without it. A value “on a cluster” is a hybrid's on the slab, corrected to the named method on a cluster that is cut from it, and so isn't independent of that hybrid's."}], "members": [{"member": "Ge", "note": "Its highest saddle adds the acid across the bond the other way round, and the H and the halogen then change places. ", "r²SCAN+rVV10": 1.55, "HSE06-D3(BJ)": 1.69, "rev-vdW-DF2": 1.46, "RPBE": 2.34, "ωB97M-V": 1.79}, {"member": "Si", "note": "Its own record lists a doubt.", "r²SCAN+rVV10": 1.51, "CCSD(T) on a cluster": 1.79, "HSE06-D3(BJ)": 1.66, "rev-vdW-DF2": 1.44, "RPBE": 2.32, "ωB97M-V": 1.74}], "agreement": {"margin": 0.03, "all methods but RPBE and CCSD(T) on a cluster": {"on_each_member's_sign": {"agree": 2, "disagree": 0}, "on_each_pair's_order": {"agree": 0, "disagree": 0, "too_close_to_tell": 1}}, "all methods": {"on_each_member's_sign": {"agree": 2, "disagree": 0}, "on_each_pair's_order": {"agree": 0, "disagree": 0, "too_close_to_tell": 1}}, "HSE06-D3(BJ) against r²SCAN+rVV10": {"on_each_member's_sign": {"agree": 2, "disagree": 0}, "on_each_pair's_order": {"agree": 0, "disagree": 0, "too_close_to_tell": 1}, "mean_difference": 0.145, "mean_absolute_difference_as_percent_of_the_mean_size": 9.5, "mean_absolute_difference_in_changes_between_members_as_percent_of_their_mean_size": 25.0}, "rev-vdW-DF2 against r²SCAN+rVV10": {"on_each_member's_sign": {"agree": 2, "disagree": 0}, "on_each_pair's_order": {"agree": 0, "disagree": 0, "too_close_to_tell": 1}, "mean_difference": -0.08, "mean_absolute_difference_as_percent_of_the_mean_size": 5.2, "mean_absolute_difference_in_changes_between_members_as_percent_of_their_mean_size": 50.0}, "ωB97M-V against r²SCAN+rVV10": {"on_each_member's_sign": {"agree": 2, "disagree": 0}, "on_each_pair's_order": {"agree": 1, "disagree": 0}, "mean_difference": 0.235, "mean_absolute_difference_as_percent_of_the_mean_size": 15.4, "mean_absolute_difference_in_changes_between_members_as_percent_of_their_mean_size": 25.0}, "RPBE against r²SCAN+rVV10": {"on_each_member's_sign": {"agree": 2, "disagree": 0}, "on_each_pair's_order": {"agree": 0, "disagree": 0, "too_close_to_tell": 1}, "mean_difference": 0.8, "mean_absolute_difference_as_percent_of_the_mean_size": 52.3, "mean_absolute_difference_in_changes_between_members_as_percent_of_their_mean_size": 50.0}}}, {"quantity": "the adsorption energy, in eV", "methods_and_checks": [{"for": ["Ge"], "about": "Plane-wave PAW DFT on slabs in the DFT code, with no zero-point terms. A learned potential proposed the structures, r²SCAN+rVV10 converged them, and any other method is a single point on those. Where 17 saddles from the same search were set against experiments, mostly for small molecules on silicon and metals, r²SCAN+rVV10's energy from the gas was off by 0.38 eV on average (70% of their mean size), and too low in 16. Against seven measured activation energies of eliminations from silanes, halodisilanes and germanes in the gas, r²SCAN+rVV10 with zero-point terms was off by 0.18 eV on average (8%), and missed our mark on the changes between like reactions (0.28 eV off, or about 100% of their mean size). On those molecules ωB97M-V (7%) and CCSD(T) (5%) met our marks. The highest step of one atom's removal didn't predict the measured activation energies of eight whole etches of Si and SiO₂, and missed our mark. Three of those, all by halogens or their atoms, had a stage for which no path to a stable product was found, and the other five were off by 0.8 eV on average (about 80%). RPBE has no dispersion term, so can put a state that dispersion binds, as it does a large adsorbed molecule, far too high. The methods' agreement is therefore also counted without it."}, {"for": ["Si"], "about": "Plane-wave PAW DFT on slabs in the DFT code, with no zero-point terms. A learned potential proposed the structures, r²SCAN+rVV10 converged them, and any other method is a single point on those. Where 17 saddles from the same search were set against experiments, mostly for small molecules on silicon and metals, r²SCAN+rVV10's energy from the gas was off by 0.38 eV on average (70% of their mean size), and too low in 16. Against seven measured activation energies of eliminations from silanes, halodisilanes and germanes in the gas, r²SCAN+rVV10 with zero-point terms was off by 0.18 eV on average (8%), and missed our mark on the changes between like reactions (0.28 eV off, or about 100% of their mean size). On those molecules ωB97M-V (7%) and CCSD(T) (5%) met our marks. The highest step of one atom's removal didn't predict the measured activation energies of eight whole etches of Si and SiO₂, and missed our mark. Three of those, all by halogens or their atoms, had a stage for which no path to a stable product was found, and the other five were off by 0.8 eV on average (about 80%). RPBE has no dispersion term, so can put a state that dispersion binds, as it does a large adsorbed molecule, far too high. The methods' agreement is therefore also counted without it. A value “on a cluster” is a hybrid's on the slab, corrected to the named method on a cluster that is cut from it, and so isn't independent of that hybrid's."}], "members": [{"member": "Ge", "r²SCAN+rVV10": -0.18, "HSE06-D3(BJ)": -0.2, "rev-vdW-DF2": -0.17, "RPBE": 0.03, "ωB97M-V": -0.17}, {"member": "Si", "note": "Its own record lists a doubt.", "r²SCAN+rVV10": -0.15, "CCSD(T) on a cluster": -0.15, "HSE06-D3(BJ)": -0.17, "rev-vdW-DF2": -0.14, "RPBE": 0.04, "ωB97M-V": -0.15}], "agreement": {"margin": 0.03, "all methods but RPBE and CCSD(T) on a cluster": {"on_each_member's_sign": {"agree": 2, "disagree": 0}, "on_each_pair's_order": {"agree": 0, "disagree": 0, "too_close_to_tell": 1}}, "all methods": {"on_each_member's_sign": {"agree": 0, "disagree": 1, "too_close_to_tell": 1}, "on_each_pair's_order": {"agree": 0, "disagree": 0, "too_close_to_tell": 1}}, "HSE06-D3(BJ) against r²SCAN+rVV10": {"on_each_member's_sign": {"agree": 2, "disagree": 0}, "on_each_pair's_order": {"agree": 0, "disagree": 0, "too_close_to_tell": 1}, "mean_difference": -0.02, "mean_absolute_difference_as_percent_of_the_mean_size": 12.1, "mean_absolute_difference_in_changes_between_members_as_percent_of_their_mean_size": null}, "rev-vdW-DF2 against r²SCAN+rVV10": {"on_each_member's_sign": {"agree": 2, "disagree": 0}, "on_each_pair's_order": {"agree": 0, "disagree": 0, "too_close_to_tell": 1}, "mean_difference": 0.01, "mean_absolute_difference_as_percent_of_the_mean_size": 6.1, "mean_absolute_difference_in_changes_between_members_as_percent_of_their_mean_size": null}, "ωB97M-V against r²SCAN+rVV10": {"on_each_member's_sign": {"agree": 2, "disagree": 0}, "on_each_pair's_order": {"agree": 0, "disagree": 0, "too_close_to_tell": 1}, "mean_difference": 0.005, "mean_absolute_difference_as_percent_of_the_mean_size": 3.0, "mean_absolute_difference_in_changes_between_members_as_percent_of_their_mean_size": null}, "RPBE against r²SCAN+rVV10": {"on_each_member's_sign": {"agree": 0, "disagree": 1, "too_close_to_tell": 1}, "on_each_pair's_order": {"agree": 0, "disagree": 0, "too_close_to_tell": 1}, "mean_difference": 0.2, "mean_absolute_difference_as_percent_of_the_mean_size": 121.2, "mean_absolute_difference_in_changes_between_members_as_percent_of_their_mean_size": null}}}, {"quantity": "the reaction energy, in eV", "methods_and_checks": [{"for": ["Ge"], "about": "Plane-wave PAW DFT on slabs in the DFT code, with no zero-point terms. A learned potential proposed the structures, r²SCAN+rVV10 converged them, and any other method is a single point on those. Where 17 saddles from the same search were set against experiments, mostly for small molecules on silicon and metals, r²SCAN+rVV10's energy from the gas was off by 0.38 eV on average (70% of their mean size), and too low in 16. Against seven measured activation energies of eliminations from silanes, halodisilanes and germanes in the gas, r²SCAN+rVV10 with zero-point terms was off by 0.18 eV on average (8%), and missed our mark on the changes between like reactions (0.28 eV off, or about 100% of their mean size). On those molecules ωB97M-V (7%) and CCSD(T) (5%) met our marks. The highest step of one atom's removal didn't predict the measured activation energies of eight whole etches of Si and SiO₂, and missed our mark. Three of those, all by halogens or their atoms, had a stage for which no path to a stable product was found, and the other five were off by 0.8 eV on average (about 80%). RPBE has no dispersion term, so can put a state that dispersion binds, as it does a large adsorbed molecule, far too high. The methods' agreement is therefore also counted without it."}, {"for": ["Si"], "about": "Plane-wave PAW DFT on slabs in the DFT code, with no zero-point terms. A learned potential proposed the structures, r²SCAN+rVV10 converged them, and any other method is a single point on those. Where 17 saddles from the same search were set against experiments, mostly for small molecules on silicon and metals, r²SCAN+rVV10's energy from the gas was off by 0.38 eV on average (70% of their mean size), and too low in 16. Against seven measured activation energies of eliminations from silanes, halodisilanes and germanes in the gas, r²SCAN+rVV10 with zero-point terms was off by 0.18 eV on average (8%), and missed our mark on the changes between like reactions (0.28 eV off, or about 100% of their mean size). On those molecules ωB97M-V (7%) and CCSD(T) (5%) met our marks. The highest step of one atom's removal didn't predict the measured activation energies of eight whole etches of Si and SiO₂, and missed our mark. Three of those, all by halogens or their atoms, had a stage for which no path to a stable product was found, and the other five were off by 0.8 eV on average (about 80%). RPBE has no dispersion term, so can put a state that dispersion binds, as it does a large adsorbed molecule, far too high. The methods' agreement is therefore also counted without it. A value “on a cluster” is a hybrid's on the slab, corrected to the named method on a cluster that is cut from it, and so isn't independent of that hybrid's."}], "members": [{"member": "Ge", "note": "It's to the lowest product found. The path's own is +0.27 eV in r²SCAN+rVV10. ", "r²SCAN+rVV10": 0.03, "HSE06-D3(BJ)": 0.04, "rev-vdW-DF2": 0.1, "RPBE": 1.05, "ωB97M-V": -0.1}, {"member": "Si", "note": "Its own record lists a doubt. It's to the lowest product found. The path's own is -0.10 eV in r²SCAN+rVV10. ", "r²SCAN+rVV10": -0.37, "CCSD(T) on a cluster": -0.43, "HSE06-D3(BJ)": -0.35, "rev-vdW-DF2": -0.28, "RPBE": 0.66, "ωB97M-V": -0.53}], "agreement": {"margin": 0.03, "all methods but RPBE and CCSD(T) on a cluster": {"on_each_member's_sign": {"agree": 1, "disagree": 1}, "on_each_pair's_order": {"agree": 1, "disagree": 0}}, "all methods": {"on_each_member's_sign": {"agree": 0, "disagree": 2}, "on_each_pair's_order": {"agree": 1, "disagree": 0}}, "HSE06-D3(BJ) against r²SCAN+rVV10": {"on_each_member's_sign": {"agree": 1, "disagree": 0, "too_close_to_tell": 1}, "on_each_pair's_order": {"agree": 1, "disagree": 0}, "mean_difference": 0.015, "mean_absolute_difference_as_percent_of_the_mean_size": 7.5, "mean_absolute_difference_in_changes_between_members_as_percent_of_their_mean_size": 2.5}, "rev-vdW-DF2 against r²SCAN+rVV10": {"on_each_member's_sign": {"agree": 1, "disagree": 0, "too_close_to_tell": 1}, "on_each_pair's_order": {"agree": 1, "disagree": 0}, "mean_difference": 0.08, "mean_absolute_difference_as_percent_of_the_mean_size": 40.0, "mean_absolute_difference_in_changes_between_members_as_percent_of_their_mean_size": 5.0}, "ωB97M-V against r²SCAN+rVV10": {"on_each_member's_sign": {"agree": 1, "disagree": 0, "too_close_to_tell": 1}, "on_each_pair's_order": {"agree": 1, "disagree": 0}, "mean_difference": -0.145, "mean_absolute_difference_as_percent_of_the_mean_size": 72.5, "mean_absolute_difference_in_changes_between_members_as_percent_of_their_mean_size": 7.5}, "RPBE against r²SCAN+rVV10": {"on_each_member's_sign": {"agree": 0, "disagree": 1, "too_close_to_tell": 1}, "on_each_pair's_order": {"agree": 1, "disagree": 0}, "mean_difference": 1.02, "mean_absolute_difference_as_percent_of_the_mean_size": 512.5, "mean_absolute_difference_in_changes_between_members_as_percent_of_their_mean_size": 2.5}}}]}